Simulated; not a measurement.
{"formula": "SnNbF6", "space_group": "C2/m", "property": "phonon spectrum", "method": {"name": "harmonic phonons by finite displacements in r²SCAN", "program": "Our DFT code for the forces and phonopy 4.13 for the interpolation, with our own scripts for the force constants and sums", "known_error": "In our tests of r²SCAN, 11 of 136 crystals with a measured structure had an imaginary mode, and in 7 crystals whose lowest mode was at 20i to 73i cm⁻¹, VASP's lay within 9 cm⁻¹ of it."}, "notes": ["The force constants are from frozen waves at 6 distinct wavevectors, on a superlattice that is at least 11 Å across.", "The LO–TO splitting is from Born charges and ε∞ found by perturbation theory in our DFT code with PBEsol+U, on the crystal as relaxed in PBEsol+U, with a U of 3.5 eV on Nb, so the longitudinal modes and the highest frequency are less sure than the rest.", "The optical frequencies at Γ are without the shift of the longitudinal modes.", "The zone's boundary is listed only where a wave doubles the cell.", "The dispersion's lines are in the reciprocal axes of the conventional cell, and run from Γ up to the wave that doubles the primitive cell. A point with * is interpolated, which is least sure for the lowest branches, and can make a real mode imaginary. At ζ = 0 the longitudinal modes have their shift for that direction.", "A negative frequency is an imaginary one.", "Wavevectors q are in the reciprocal axes of the conventional cell.", "The values leave out spin–orbit coupling.", "The remaining notes are on the crystal's structure and ground state.", "r²SCAN can choose the wrong magnetic order, or give one to a crystal that really has none."], "caution": "Some of these results are doubtful; see the notes after them.", "values": {"has_imaginary_modes": true, "most_imaginary_frequency_cm-1": -257, "most_imaginary_at": "q = (1, 0, 1/2)", "highest_frequency_cm-1": 616, "optical_frequencies_at_gamma_cm-1": [-22, 62, 71, 72, 95, 108, 110, 127, 134, 176, 201, 207, 210, 221, 223, 243, 317, 404, 444, 445, 596], "highest_longitudinal_frequency_at_gamma_cm-1": 609, "frequencies_at_zone_boundary_cm-1": {"q = (1, 0, 1/2)": [-257, -115, -18, 21, 48, 64, 73, 93, 117, 141, 146, 147, 164, 188, 207, 227, 237, 238, 255, 261, 484, 488, 564, 577], "q = (0, 0, 1/2)": [-246, -133, 21, 32, 36, 75, 76, 87, 87, 140, 152, 154, 160, 189, 210, 216, 227, 234, 244, 260, 459, 493, 575, 597], "q = (1/2, 1/2, 0)": [-239, -122, -27, 16, 46, 58, 74, 88, 115, 138, 146, 149, 159, 183, 214, 220, 236, 240, 250, 254, 456, 482, 578, 608], "q = (1/2, 1/2, 1/2)": [-85, -46, -26, 37, 44, 46, 77, 79, 98, 114, 119, 151, 193, 202, 202, 228, 229, 246, 290, 419, 450, 451, 454, 587], "q = (1, 0, 0)": [-67, -58, -41, -21, 26, 33, 66, 69, 104, 116, 124, 147, 168, 198, 204, 206, 215, 234, 250, 416, 455, 463, 463, 589]}, "dispersion_cm-1": {"(ζ, 0, 0)": {"ζ = 0": [-22, 0, 0, 0, 62, 72, 73, 100, 110, 127, 134, 150, 201, 204, 207, 210, 221, 242, 243, 317, 409, 445, 591, 596], "ζ = 1/4*": [-24, -15, 24, 27, 52, 62, 69, 95, 113, 124, 130, 152, 198, 199, 210, 211, 220, 234, 245, 298, 414, 446, 590, 594], "ζ = 1/2*": [-41, -41, -11, 26, 38, 38, 73, 85, 117, 117, 135, 138, 177, 199, 210, 215, 223, 228, 239, 309, 418, 449, 575, 592], "ζ = 3/4*": [-60, -57, -33, -20, 33, 44, 68, 72, 107, 116, 126, 144, 167, 199, 207, 210, 216, 231, 242, 374, 423, 453, 530, 590], "ζ = 1": [-67, -58, -41, -21, 26, 33, 66, 69, 104, 116, 124, 147, 168, 198, 204, 206, 215, 234, 250, 416, 455, 463, 463, 589]}, "(0, ζ, 0)": {"ζ = 0": [-22, 0, 0, 0, 71, 72, 95, 100, 108, 125, 134, 176, 183, 201, 207, 219, 221, 223, 243, 317, 404, 444, 596, 609], "ζ = 1/4*": [-152, -8, 11, 35, 39, 61, 81, 92, 107, 117, 145, 162, 175, 180, 199, 220, 229, 236, 248, 311, 414, 467, 589, 616], "ζ = 1/2*": [-226, -32, 23, 34, 36, 54, 76, 77, 91, 125, 148, 154, 158, 175, 199, 218, 229, 246, 257, 319, 419, 491, 578, 608], "ζ = 3/4*": [-170, -54, -18, 6, 25, 36, 48, 74, 84, 112, 133, 150, 161, 189, 200, 211, 216, 242, 268, 378, 422, 476, 536, 593], "ζ = 1": [-67, -58, -41, -21, 26, 33, 66, 69, 104, 116, 124, 147, 168, 198, 204, 206, 215, 234, 250, 416, 455, 463, 463, 589]}, "(0, 0, ζ)": {"ζ = 0": [-22, 0, 0, 0, 62, 72, 83, 97, 110, 127, 134, 152, 196, 201, 207, 210, 221, 239, 243, 317, 419, 445, 591, 596], "ζ = 1/8*": [-60, -11, 15, 23, 28, 73, 74, 86, 93, 131, 133, 155, 179, 190, 202, 217, 226, 240, 244, 307, 427, 455, 587, 598], "ζ = 1/4*": [-167, -64, 17, 34, 40, 61, 69, 74, 88, 139, 141, 155, 166, 182, 205, 217, 226, 237, 251, 285, 443, 473, 581, 599], "ζ = 3/8*": [-227, -116, 29, 31, 36, 72, 73, 80, 87, 145, 149, 150, 161, 185, 208, 219, 222, 235, 254, 263, 455, 488, 576, 598], "ζ = 1/2": [-246, -133, 21, 32, 36, 75, 76, 87, 87, 140, 152, 154, 160, 189, 210, 216, 227, 234, 244, 260, 459, 493, 575, 597]}}, "density_of_states": {"bin_width_cm-1": 40, "percent_of_modes": [7, 11, 9, 10, 8, 15, 7, 2, 1, 1, 2, 5, 1, 1, 6, 1], "percent_imaginary": 11.5}, "mean_frequency_cm-1": null, "zero_point_energy_meV_per_atom": null, "vibrational_entropy_J_per_K_mol_atoms": null, "isochoric_heat_capacity_J_per_K_mol_atoms": null}, "structure": {"cell": {"a": 9.498, "b": 6.351, "c": 5.717, "beta": 120}, "sites": [["Sn", "2a", 0, 0, 0], ["Nb", "2d", 0, 0.5, 0.5], ["F", "4i", 0.2653, 0, 0.3929], ["F", "8j", 0.0587, 0.2723, 0.7701]], "relaxed_in": "r²SCAN", "starting_structure": "a calculated one from the Alexandria database"}, "ground_state": {"method": "r²SCAN", "program": "our DFT code", "energy_above_hull_meV_per_atom": 100, "magnetic_order": "ferromagnetic", "kind_of_order_is_decided_in_this_method": false}, "notes_on_the_results": {"notes": ["There are imaginary modes at 6 of the 6 wavevectors that were calculated. The lowest calculated mode is 257i cm⁻¹ at q = (1, 0, 1/2). It has 77% of its kinetic energy on F and 23% on Sn. F moves furthest. So the crystal, as calculated, would distort at 0 K.", "The sums over the modes don't count as values, since they need every mode to be real. With every imaginary mode, which is 11.5% of all, taken as a real one of the same size, the sums over the zone give a mean frequency of 204 cm⁻¹, a zero-point energy of 38.0 meV per atom, and at 298 K an entropy of 35.9 and a heat capacity of 22.3 J/(K·mol of atoms).", "The forces are those of its calculated ferromagnetic order at 0 K.", "The remaining notes are on the crystal's structure and ground state.", "The magnetic order is undecided, since the lowest states are too close to rank with confidence.", "The gap depends on the order: in r²SCAN and on the same k-points, another state, with opposed spins and no net moment, has a gap that is 0.16 eV wider.", "Without a U, the gap in r²SCAN of a compound with moments on an open d shell can be several times too narrow."]}, "run_times": {"this_property": ["Our DFT code, r²SCAN single point, 69 runs (spin-polarised): from 9 s (8 atoms, 384 k-points) to 2.6 min (16 atoms, 192 k-points) on 16 vCPUs, summing to 68 min.", "Our DFT code, PBEsol+U single point, 5 runs (8 atoms, spin-polarised): from 5 s (36 k-points, light settings) to 18 s (252 k-points) on 4 vCPUs (Intel Xeon), summing to 43 s.", "Our DFT code, PBEsol+U search for the lowest filling of the orbitals, 2 runs (8 atoms, spin-polarised, light settings): 5 s (16 k-points) and 28 s (3×3×3 k-mesh) on 4 vCPUs (Intel Xeon).", "Our DFT code, PBEsol+U relaxation, 2 runs (8 atoms, 60 k-points, spin-polarised): 8 s (2 steps) and 24 s (12 steps) on 4 vCPUs (Intel Xeon).", "Our DFT code, PBEsol+U single point with band energies (8 atoms, 252 k-points, bands at 135 k-points, spin-polarised): 11 s on 16 vCPUs (Intel Xeon).", "Our DFT code, PBEsol+U single point with band energies, 2 runs (8 atoms, 252 k-points, spin-polarised): 15 s (bands at 8 k-points) and 17 s (bands at 40 k-points) on 4 vCPUs (Intel Xeon).", "Our DFT code, PBEsol+U DFPT permittivity and Born charges with their ground state (8 atoms, 105 k-points, further k-points of its own for the field's response, spin-polarised): 17 s on 16 vCPUs (AMD EPYC).", "phonopy, phonon spectrum and thermal properties from given force constants (8 atoms): 3 s on 4 vCPUs (Intel Xeon).", "phonopy, phonon density of states from given force constants (8 atoms): 2 s on 4 vCPUs (Intel Xeon).", "phonopy, phonon dispersion from given force constants (8 atoms): 1 s on 4 vCPUs (Intel Xeon).", "Together these used 18 vCPU-hours."]}}